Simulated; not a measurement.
{"formula": "ScZrCuGa", "space_group": "F-43m", "property": "magnetic ground state among collinear orders", "method": {"name": "r²SCAN", "program": "dft", "known_error": "On metals with no moment on V to Ni or in an f shell in our tests, it told rightly whether a magnet has a net moment or is an antiferromagnet in 4 of 7, gave moments to 7 of 18 that have no magnetic order, and made weak magnets' moments several times too large. Its competing phases and elements may have used any of our builds. Put on one zero, their energies agreed within 0.13 meV per atom in nine of ten, but about one magnetic run in fifty ended in another state."}, "notes": ["The moments are spins alone, and a site's is that within a sphere whose radius is about 0.4 of its atom's shortest bond.", "r²SCAN can give a metal moments that are too large, or that the real one lacks, and can choose the wrong order."], "caution": "Some of these results are doubtful; see the notes after them.", "values": {"magnetic_order": "ferromagnetic", "kind_of_order_is_decided_in_this_method": true, "net_moment_μB_per_formula_unit": 0.97, "magnetisation_T": 0.16, "site_moments_μB": {"Sc": 0.26, "Zr": 0.33, "Cu": 0.05, "Ga": -0.03}, "spin_polarisation_at_fermi_level_percent": -37, "list_of_orders": [{"order": "parallel spins", "energy_meV_per_magnetic_atom": 0}, {"order": "spins opposed in 1/6 of the Sc–Zr pairs at 3.30 Å and 1/3 of the Zr–Zr pairs at 4.67 Å", "energy_meV_per_magnetic_atom": 12.8}, {"order": "spins opposed in 2/3 of the Zr–Zr pairs at 4.67 Å (0.1 μB on Sc)", "energy_meV_per_magnetic_atom": 13.2}]}, "structure": {"cell": {"a": 6.6}, "sites": [["Sc", "4a", 0, 0, 0], ["Zr", "4b", 0.5, 0.5, 0.5], ["Cu", "4c", 0.25, 0.25, 0.25], ["Ga", "4d", 0.75, 0.75, 0.75]], "relaxed_in": "r²SCAN", "starting_structure": "a calculated one from the Alexandria database"}, "ground_state": {"method": "r²SCAN", "program": "dft", "energy_above_hull_meV_per_atom": 87}, "notes_on_the_results": {"notes": ["By their coarse meshes of k-points, the list's energies can be several meV off.", "The polarisation is averaged over about 0.1 eV, and is negative since it favours the minority spin.", "This is the lowest state found from eight collinear starts. The list's distances and energies, per Sc or Zr atom, are from rougher runs with fewer k-points, on the structure relaxed from parallel spins. With the full k-points, and relaxed only where that promised a gain, the best other state (spins opposed in 2/3 of the Zr–Zr pairs at 4.67 Å) lies 13.4 meV per Sc or Zr atom higher. The list leaves out further states, from +13.4 up."]}}